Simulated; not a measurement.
{"formula": "NiAuSe4", "space_group": "P2/m", "property": "magnetic ordering temperature, exchange couplings and magnons", "method": {"name": "r²SCAN linear response, with a classical Monte Carlo", "program": "The DFT code and UppASD 6.0.2"}, "notes": ["The spins are turned slightly, with all the electrons free to relax, and the energy is mapped on E = −Σ J e·e over pairs of unit vectors, so a positive J favours parallel spins.", "The Curie–Weiss temperature is much rougher than an ordering temperature, and can have the wrong sign where couplings compete.", "A coupling's neighbours are the number of such pairs that an atom of its first site has, on average.", "The values leave out spin–orbit coupling.", "The remaining notes are on the crystal's structure and ground state.", "Without a U, r²SCAN can turn an insulating sulfide or selenide with moments into a metal, as r²SCAN did GaV₄S₈ in our tests, though most such metals had no gap in HSE06 either.", "r²SCAN can give a metal moments that are too large, or that the real one lacks, and can choose the wrong order."], "caution": "Some of these results are doubtful; see the notes after them.", "structure": {"cell": {"a": 4.894, "b": 3.691, "c": 7.164, "beta": 88.73}, "sites": [["Ni", "1a", 0, 0, 0], ["Au", "1f", 0, 0.5, 0.5], ["Se", "2m", 0.208, 0, 0.6848], ["Se", "2n", 0.3025, 0.5, 0.0987]], "relaxed_in": "r²SCAN", "starting_structure": "a calculated one from the Alexandria database"}, "values": {"curie_temperature_K": 232, "mean_field_temperature_K": 340, "curie_weiss_temperature_K": 340, "model_keeps_the_order": true, "magnon_bandwidth_meV": 373, "mean_spins_with_what_they_induce_μB": {"Ni": 1.01}, "chief_couplings": [{"pair": "Ni–Ni", "distance_Å": 3.69, "neighbours": 2, "J_meV": 4.7}, {"pair": "Ni–Ni", "distance_Å": 4.89, "neighbours": 2, "J_meV": 3.5}, {"pair": "Ni–Ni", "distance_Å": 6.13, "neighbours": 4, "J_meV": 19.0}, {"pair": "Ni–Ni", "distance_Å": 7.16, "neighbours": 2, "J_meV": 2.0}, {"pair": "Ni–Ni", "distance_Å": 8.59, "neighbours": 2, "J_meV": 2.4}, {"pair": "Ni–Ni", "distance_Å": 12.26, "neighbours": 4, "J_meV": -2.0}, {"pair": "Ni–Ni", "distance_Å": 12.26, "neighbours": 2, "J_meV": -0.2}]}, "ground_state": {"method": "r²SCAN", "program": "dft", "energy_above_hull_meV_per_atom": 11, "magnetic_order": "ferromagnetic"}, "notes_on_the_results": {"notes": ["In this calculation it is a metal.", "All of one atom's couplings add up to: Ni +87.8 meV. The model fades them out between 12 and 24 Å, and each sum is of the faded ones, though the chief couplings are given whole.", "In the model this order is stable against every small turn, so no spiral, canting or other order lies lower.", "Moments this small change their size as they turn, which the model leaves out, so the temperatures may be wrong by a factor of two or more.", "The magnons are from linear spin-wave theory without anisotropy, and the stiffness D of ħω = Dq² is 571 meV Å², the geometric mean of three principal values that run from 460 to 650. That is an exchange stiffness A of 1.8 pJ/m. But the long waves depend too much on distant couplings for that to be given as a value. The higher magnons would be broadened by the electrons' spin flips. The model holds these small moments at a fixed size, so its magnons may be far off.", "The response is on a k-mesh of 768 points, with a smearing of 0.1 eV.", "A metal's distant couplings converge slowly. In our test on 142 metals of up to 16 atoms, by the force theorem, a k-mesh 1.5 times as fine, with the couplings faded out by 36 Å, changed the mean-field temperature by a median 1%. It changed those stiffnesses and magnon speeds that we would give as values by a median 3%, and one in ten by over 14%, and it reversed the order's stability against small turns in 9 of the metals."]}, "run_times": {"this_property": ["r²SCAN single point (6 atoms, 120 k-points, spin-polarised, light settings): 7 s on 4 vCPUs (AMD EPYC).", "r²SCAN single point with exchange couplings (6 atoms, 768 k-points, spin-polarised): 2.8 min on 16 vCPUs (Intel Xeon).", "UppASD, classical Heisenberg Monte Carlo temperature scan with the model's ground state and spin waves (1 spin and 225 couplings per cell, supercells of some thousands of spins): 3.5 min on 2 vCPUs (AMD EPYC).", "Together these used 52 vCPU-minutes."]}}